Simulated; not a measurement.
{"material": "Mo₀.₅W₀.₅Te₂ on PtSeTe", "family": "stacked monolayers of transition-metal dichalcogenides", "design": {"first": "PtSeTe", "second": "Mo0.5W0.5Te2"}, "what": "The band offsets of one monolayer on another. The barrier for an electron is the second sheet's conduction edge less the first's, and for a hole the first's valence edge less the second's. Where a sheet's two faces are of different elements, the one named last faces the other sheet. A polar sheet's free structure may be given either way up. No sheet's stability was tested. Structures are Cartesian, in Å.", "method": "Each free sheet is relaxed in r²SCAN+rVV10 within its structure type, after a rough relaxation in PBEsol. Its band edges against the vacuum are HSE06's, with r²SCAN's shift by spin–orbit coupling. A slightly strained common cell, relaxed in r²SCAN+rVV10, adds the dipole that joining makes. It stands for a twisted or incommensurate stack, on which the spacing and binding depend. The sheets' mixing of states and screening of each other are left out, as are excitons, and an alloy is one ordered cell. All is in VASP, without spin polarisation.", "check_against_measurements": {"summary": "Five measured barriers for electrons, all between dichalcogenides of Mo, W or Pt, were missed by 0.07 eV on average, and the difference between two that share a sheet by 0.13 eV, against 0.29 for predicting no change. Three are differences of excitons' energies that neglect their binding, so are probably too small (Baranowski 2017, Catanzaro 2023, Zhao 2024), one is converted from a valence offset (Li 2021, with Goryca 2019's gaps), and the only one from tunnelling spectra was missed by 0.26 eV (Zhang 2025). No polar sheet, no sheet of Zr, Hf or Pd, and no gap or binding energy was checked.", "properties": {"barrier for electrons": {"bar": "missed, with only five measured junctions and four independent changes, where it asks for six of each (their error in a change was 0.13 eV, against 0.29 for predicting none)", "least_change_taken_as_resolved": "0.3 eV"}}, "failed": {"barrier for holes": "an error in a change of 1.12 eV, against a bar of 0.35 and 1.07 for predicting no change, mostly through three doubtful measurements among nine"}}, "caution": "Some of these results are doubtful; see the notes after them.", "first": {"name": "PtSeTe", "formula": "PtTeSe", "structure_type": "octahedra, like CdI₂", "edges_against_the_facing_vacuum_eV": {"r2SCAN": {"valence": -4.976, "conduction": -3.849}, "HSE06": {"valence": -5.115, "conduction": -3.682}, "HSE06_with_spin_orbit_shift": {"valence": -4.844, "conduction": -3.713}}, "edges_in_this_cell's_zone": ["Γ", "0.82 Å⁻¹ from Γ"], "gap_eV": 1.131, "least_direct_gap_eV": 1.656, "vacuum_rise_from_far_to_facing_side_eV": -0.883, "before_relaxing": {"symbols": ["Se", "Pt", "Te"], "cell": [[3.6608, 0.0, 0.0], [-1.8304, 3.170346, 0.0], [0.0, 0.0, 17.188142]], "positions": [[-0.0, 2.113564, 7.0], [0.0, 0.0, 8.444454], [1.8304, 1.056782, 10.188142]]}, "relaxed": {"symbols": ["Se", "Pt", "Te"], "cell": [[3.832608, 0.0, 0.0], [-1.916304, 3.319136, 0.0], [0.0, 0.0, 16.727501]], "positions": [[-0.0, 2.212757, 7.0], [-0.0, 0.0, 8.309944], [1.916304, 1.106379, 9.727501]]}}, "second": {"name": "Mo0.5W0.5Te2", "formula": "MoWTe4", "structure_type": "trigonal prisms, with the metals ordered in a 2×2 cell", "edges_against_the_facing_vacuum_eV": {"r2SCAN": {"valence": -4.936, "conduction": -3.776}, "HSE06": {"valence": -5.115, "conduction": -3.632}, "HSE06_with_spin_orbit_shift": {"valence": -4.917, "conduction": -3.631}}, "edges_in_this_cell's_zone": ["K", "K"], "gap_eV": 1.286, "least_direct_gap_eV": 1.286, "vacuum_rise_from_far_to_facing_side_eV": 0.0, "before_relaxing": {"symbols": ["Te", "Mo", "Te", "Te", "Mo", "Te", "Te", "W", "Te", "Te", "W", "Te"], "cell": [[7.1788, 0.0, 0.0], [-3.5894, 6.217023, 0.0], [0.0, 0.0, 17.58497]], "positions": [[0.0, 2.072341, 7.0], [0.0, 0.0, 8.792485], [0.0, 2.072341, 10.58497], [-1.7947, 5.180853, 7.0], [-1.7947, 3.108512, 8.792485], [-1.7947, 5.180853, 10.58497], [3.5894, 2.072341, 7.0], [3.5894, 0.0, 8.792485], [3.5894, 2.072341, 10.58497], [1.7947, 5.180853, 7.0], [1.7947, 3.108512, 8.792485], [1.7947, 5.180853, 10.58497]]}, "relaxed": {"symbols": ["Te", "Mo", "Te", "Te", "Mo", "Te", "Te", "W", "Te", "Te", "W", "Te"], "cell": [[7.086138, -5.8e-05, 0.0], [-3.543119, 6.136863, 0.0], [0.0, 0.0, 17.595592]], "positions": [[-0.000896, 2.045103, 7.0], [0.002971, 0.001715, 8.797796], [-0.000896, 2.045103, 10.595592], [-1.772456, 5.113535, 7.0], [-1.768588, 3.070147, 8.797796], [-1.772456, 5.113535, 10.595592], [3.544124, 2.046201, 7.002349], [-0.003405, 6.134897, 8.797796], [3.544124, 2.046201, 10.593243], [1.772564, 5.114632, 7.002349], [1.768154, 3.066465, 8.797796], [1.772564, 5.114632, 10.593243]]}}, "alignment": "type I, with both carriers lowest in PtSeTe", "barriers_from_first_into_second_eV": {"electron": 0.007, "hole": 0.147}, "stack": {"principal_strains": [[0.0129, 0.0129], [-0.0124, -0.0124]], "spacing_A": 3.866, "rigid_binding_meV_per_A2": 15.7, "rise_of_second_sheet_by_the_dipole_eV": -0.075, "before_relaxing": {"symbols": ["Se", "Pt", "Te", "Se", "Pt", "Te", "Se", "Pt", "Te", "Se", "Pt", "Te", "Se", "Pt", "Te", "Se", "Pt", "Te", "Se", "Pt", "Te", "Se", "Pt", "Te", "Se", "Pt", "Te", "Se", "Pt", "Te", "Se", "Pt", "Te", "Se", "Pt", "Te", "Se", "Pt", "Te", "Te", "Mo", "Te", "Te", "Mo", "Te", "Te", "W", "Te", "Te", "W", "Te", "Te", "Mo", "Te", "Te", "Mo", "Te", "Te", "W", "Te", "Te", "W", "Te", "Te", "Mo", "Te", "Te", "Mo", "Te", "Te", "W", "Te", "Te", "W", "Te", "Te", "Mo", "Te", "Te", "Mo", "Te", "Te", "W", "Te", "Te", "W", "Te"], "cell": [[13.996689, 0.0, 0.0], [6.998344, 12.121371, 0.0], [0.0, 0.0, 23.905093]], "positions": [[12.381686, 9.634936, 7.0], [10.766683, 11.188958, 8.309944], [10.22835, 9.013327, 9.727501], [16.150025, 8.702523, 7.0], [14.535023, 10.256545, 8.309944], [13.996689, 8.080914, 9.727501], [5.921675, 7.77011, 7.0], [18.303362, 9.324131, 8.309944], [17.765028, 7.148501, 9.727501], [9.690015, 6.837697, 7.0], [8.075013, 8.391718, 8.309944], [7.536679, 6.216087, 9.727501], [13.458354, 5.905284, 7.0], [11.843352, 7.459305, 8.309944], [11.305018, 5.283674, 9.727501], [3.230005, 4.97287, 7.0], [15.611691, 6.526892, 8.309944], [15.073358, 4.351261, 9.727501], [6.998344, 4.040457, 7.0], [5.383342, 5.594479, 8.309944], [4.845008, 3.418848, 9.727501], [10.766684, 3.108044, 7.0], [9.151681, 4.662066, 8.309944], [8.613347, 2.486435, 9.727501], [14.535023, 2.175631, 7.0], [12.920021, 3.729653, 8.309944], [12.381687, 1.554022, 9.727501], [4.306673, 1.243218, 7.0], [2.691671, 2.797239, 8.309944], [2.153337, 0.621609, 9.727501], [8.075013, 0.310805, 7.0], [6.46001, 1.864826, 8.309944], [12.92002, 11.810566, 9.727501], [18.841696, 11.499762, 7.0], [10.22835, 0.932413, 8.309944], [16.68836, 10.878153, 9.727501], [8.613346, 10.567349, 7.0], [0.0, 0.0, 8.309944], [6.46001, 9.94574, 9.727501], [5.558758, 5.221574, 16.905093], [3.809172, 6.227298, 15.107297], [5.558758, 5.221574, 13.309501], [9.057931, 5.221575, 16.905093], [7.308344, 6.227297, 15.107297], [9.057931, 5.221575, 13.309501], [3.809172, 2.189006, 16.902744], [9.057931, 3.204169, 15.107297], [3.809172, 2.189006, 13.31185], [7.308344, 2.189007, 16.902744], [5.558758, 3.204169, 15.107297], [7.308344, 2.189007, 13.31185], [12.557102, 5.221574, 16.905093], [10.807516, 6.227298, 15.107297], [12.557102, 5.221574, 13.309501], [16.056275, 5.221575, 16.905093], [14.306689, 6.227297, 15.107297], [16.056275, 5.221575, 13.309501], [10.807517, 2.189006, 16.902744], [16.056275, 3.204169, 15.107297], [10.807517, 2.189006, 13.31185], [14.306689, 2.189007, 16.902744], [12.557103, 3.204169, 15.107297], [14.306689, 2.189007, 13.31185], [9.05793, 11.28226, 16.905093], [7.308344, 12.287983, 15.107297], [9.05793, 11.28226, 13.309501], [12.557103, 11.28226, 16.905093], [10.807516, 12.287982, 15.107297], [12.557103, 11.28226, 13.309501], [7.308344, 8.249692, 16.902744], [12.557103, 9.264854, 15.107297], [7.308344, 8.249692, 13.31185], [10.807516, 8.249693, 16.902744], [9.05793, 9.264855, 15.107297], [10.807516, 8.249693, 13.31185], [16.056274, 11.28226, 16.905093], [14.306688, 12.287983, 15.107297], [16.056274, 11.28226, 13.309501], [19.555447, 11.28226, 16.905093], [17.805861, 12.287982, 15.107297], [19.555447, 11.28226, 13.309501], [14.306689, 8.249692, 16.902744], [19.555447, 9.264854, 15.107297], [14.306689, 8.249692, 13.31185], [17.805861, 8.249693, 16.902744], [16.056275, 9.264855, 15.107297], [17.805861, 8.249693, 13.31185]]}, "relaxed": {"symbols": ["Se", "Pt", "Te", "Se", "Pt", "Te", "Se", "Pt", "Te", "Se", "Pt", "Te", "Se", "Pt", "Te", "Se", "Pt", "Te", "Se", "Pt", "Te", "Se", "Pt", "Te", "Se", "Pt", "Te", "Se", "Pt", "Te", "Se", "Pt", "Te", "Se", "Pt", "Te", "Se", "Pt", "Te", "Te", "Mo", "Te", "Te", "Mo", "Te", "Te", "W", "Te", "Te", "W", "Te", "Te", "Mo", "Te", "Te", "Mo", "Te", "Te", "W", "Te", "Te", "W", "Te", "Te", "Mo", "Te", "Te", "Mo", "Te", "Te", "W", "Te", "Te", "W", "Te", "Te", "Mo", "Te", "Te", "Mo", "Te", "Te", "W", "Te", "Te", "W", "Te"], "cell": [[13.996689, 0.0, 0.0], [6.998344, 12.121371, 0.0], [0.0, 0.0, 24.17844]], "positions": [[12.380499, 9.63493, 7.001339], [10.765302, 11.19056, 8.290413], [10.224496, 9.016797, 9.677259], [16.150847, 8.702155, 7.001235], [14.53543, 10.256493, 8.287128], [13.993374, 8.079291, 9.670437], [5.923811, 7.769548, 7.000419], [18.305138, 9.322591, 8.290146], [17.76623, 7.141849, 9.678545], [9.689085, 6.836609, 7.000983], [8.073692, 8.391183, 8.290828], [7.535107, 6.215619, 9.684504], [13.45749, 5.904526, 7.001689], [11.841639, 7.459136, 8.288046], [11.298208, 5.284771, 9.67985], [3.230819, 4.973955, 7.00151], [15.611868, 6.525274, 8.28874], [15.070438, 4.349806, 9.680508], [6.998304, 4.041341, 7.0], [5.3847, 5.593639, 8.289313], [4.848347, 3.421247, 9.683099], [10.765521, 3.106528, 7.001544], [9.150709, 4.662302, 8.289386], [8.615959, 2.489243, 9.681322], [14.535294, 2.176403, 7.00302], [12.919284, 3.728834, 8.292668], [12.381825, 1.552892, 9.682359], [4.305971, 1.245648, 7.001645], [2.692093, 2.797336, 8.292547], [2.15433, 0.625249, 9.681255], [8.074606, 0.31143, 7.00183], [6.460801, 1.867162, 8.288686], [12.923966, 11.816037, 9.672751], [18.841814, 11.498749, 7.002434], [10.229141, 0.933268, 8.291516], [16.692784, 10.873885, 9.674508], [8.613753, 10.566529, 7.002186], [-0.00038, -0.000116, 8.292551], [6.461279, 9.942296, 9.682364], [5.559167, 5.223403, 17.174696], [3.810884, 6.229051, 15.359594], [5.558807, 5.22517, 13.536127], [9.057431, 5.222619, 17.174875], [7.309075, 6.226449, 15.35683], [9.058694, 5.220886, 13.536993], [3.80873, 2.188208, 17.172567], [9.056273, 3.204073, 15.358078], [3.807774, 2.186185, 13.54355], [7.307605, 2.188771, 17.172894], [5.556688, 3.205819, 15.358061], [7.302398, 2.186192, 13.544879], [12.557195, 5.222059, 17.176363], [10.808644, 6.223582, 15.360546], [12.562019, 5.22318, 13.544371], [16.057299, 5.222825, 17.176104], [14.30875, 6.226123, 15.363441], [16.060261, 5.22787, 13.543412], [10.807303, 2.188118, 17.172343], [2.059816, 3.205525, 15.357869], [10.80425, 2.188049, 13.543238], [14.306851, 2.187562, 17.171997], [12.557673, 3.203751, 15.358049], [14.307697, 2.188077, 13.542062], [9.057136, 11.283416, 17.175756], [0.310145, 0.166151, 15.357863], [9.058681, 11.278772, 13.542142], [12.556018, 11.284194, 17.17844], [3.806875, 0.16576, 15.361603], [12.554092, 11.278923, 13.553244], [7.308628, 8.247833, 17.171995], [12.55676, 9.263562, 15.366544], [7.310411, 8.247034, 13.540829], [10.8067, 8.247023, 17.174434], [9.058995, 9.263371, 15.359439], [10.81209, 8.24243, 13.550866], [16.056448, 11.285022, 17.178088], [7.305416, 0.166972, 15.364351], [16.050345, 11.286488, 13.55185], [19.555851, 11.284214, 17.17555], [10.807069, 0.167406, 15.360484], [19.553549, 11.285419, 13.54094], [14.307248, 8.247805, 17.176255], [5.561182, 9.26712, 15.358736], [14.309956, 8.250121, 13.559185], [17.807385, 8.248558, 17.173838], [16.057472, 9.267368, 15.365855], [17.806424, 8.25454, 13.548555]]}}, "notes_on_the_results": {"known_limit": "The telluride alloy of Mo and W is in its prismatic form. Grown crystals with over about 8% of W are distorted semimetals instead (Rhodes et al., arXiv:1610.02480).", "warnings": ["One barrier is too near zero for this method to settle the type of alignment."]}, "run_times": ["r²SCAN+rVV10 relaxation of a free sheet in VASP, on 8×8 k-points (3 atoms): 278 s on 16 vCPUs (AMD EPYC).", "r²SCAN and HSE06 bands of a free sheet in VASP, on 12×12 k-points (3 atoms): 87 s on 16 vCPUs (Intel Xeon).", "r²SCAN bands of a free sheet with spin–orbit coupling in VASP, on 24×24 k-points (3 atoms): 518 s on 16 vCPUs (AMD EPYC).", "r²SCAN+rVV10 relaxation of a free sheet in VASP, on 5×5 k-points (12 atoms): 1,898 s on 16 vCPUs (Intel Xeon).", "r²SCAN and HSE06 bands of a free sheet in VASP, on 6×6 k-points (12 atoms): 557 s on 60 vCPUs (Intel Xeon).", "r²SCAN bands of a free sheet with spin–orbit coupling in VASP, on 6×6 k-points (12 atoms): 683 s on 60 vCPUs (Intel Xeon).", "r²SCAN+rVV10 search for the stack's spacing in VASP, on 2×2 k-points (87 atoms): 3,005 s on 60 vCPUs (Intel Xeon).", "r²SCAN+rVV10 relaxation of the stack in VASP, on 2×2 k-points (87 atoms): 2,853 s on 60 vCPUs (AMD EPYC).", "r²SCAN+rVV10 energy and dipole of the stack in VASP, on 2×2 k-points (87 atoms): 1,501 s on 60 vCPUs (AMD EPYC).", "r²SCAN+rVV10 energy and dipole of the stack's lower sheet in VASP, on 2×2 k-points (39 atoms): 584 s on 60 vCPUs (Intel Xeon).", "r²SCAN+rVV10 energy and dipole of the stack's upper sheet in VASP, on 2×2 k-points (48 atoms): 600 s on 60 vCPUs (Intel Xeon)."]}